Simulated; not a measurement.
{"formula": "LiBa5Nb4O15", "space_group": "R-3m", "property": "a calculation that gave no result", "of": {"calculation": "a metal's optical spectrum", "settings": {"wavelength": 633, "thickness": 10, "windows": true}}, "method": {"name": "a metal's optical spectrum, for the crystal as relaxed in r²SCAN", "program": "dft"}, "notes": ["The remaining notes are on the crystal's structure and ground state.", "Without a U, r²SCAN can turn an insulating oxide or halide with moments into a metal.", "r²SCAN can give a metal moments that are too large, or that the real one lacks, and can choose the wrong order."], "caution": "The crystal's structure or ground state is in some doubt; see the notes after the results.", "structure": {"cell": {"a": 5.805, "c": 35.759}, "sites": [["Li", "3a", 0, 0, 0], ["Ba", "3b", 0, 0, 0.5], ["Ba", "6c", 0, 0, 0.0967], ["Ba", "6c", 0, 0, 0.3022], ["Nb", "6c", 0, 0, 0.1997], ["Nb", "6c", 0, 0, 0.3978], ["O", "9d", 0.5, 0, 0.5], ["O", "18h", 0.1595, 0.8405, 0.6298], ["O", "18h", 0.165, 0.835, 0.2311]], "relaxed_in": "r²SCAN", "starting_structure": "a measured one from the Crystallography Open Database"}, "ground_state": {"method": "r²SCAN", "program": "dft", "energy_above_hull_meV_per_atom": 2, "magnetic_order": "ferromagnetic", "kind_of_order_is_decided_in_this_method": false}, "notes_on_the_results": {"notes": ["It was stopped before it finished.", "The remaining notes are on the crystal's structure and ground state.", "The magnetic order is undecided, since the lowest states are too close to rank with confidence.", "The Nb ions lie on a symmetry axis and, by a rough count from the net moment, may have their d level partly filled, and no run started from a Jahn–Teller distortion that alternates from ion to ion. So r²SCAN could have missed a gap that needs such a distortion, or an order of the orbitals or charges.", "The ground state's Fermi level lies about 0.4 eV above a gap of about 2.7 eV, with 1 electron between them for every 25 atoms. A functional without exact exchange, or a high symmetry, can spread out a carrier that the real crystal traps."]}, "run_times": {"this_calculation": ["r²SCAN single point with independent-particle optics, unfinished (25 atoms, 338 k-points, 153 empty bands, spin-polarised): 5.0 h on 16 vCPUs (AMD EPYC)."]}}